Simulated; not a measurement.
{"formula": "SrPd2GeSi", "space_group": "I4mm", "property": "electric field gradients and quadrupole couplings", "method": {"name": "r²SCAN", "program": "our DFT code", "known_error": "In our tests on 74 crystals, 83 quadrupole couplings of various elements lay typically 10% from the measured ones, and within 25% four times in five, though small ones can be far off."}, "notes": ["The gradients are for atoms at rest. Vzz is the tensor's principal value of largest size. A coupling is the size of eQVzz/h, for the isotope's tabulated quadrupole moment Q (Stone, IAEA, INDC(NDS)-0833, 2021).", "The gradient at Pd is what is left of large parts that cancel. In our repeats of gradients over 0.3 × 10²¹ V/m² that passed our other checks, our DFT code's and VASP's sizes differed by over a quarter at 3 of 36 sites of Pd and 12 of 55 of Pt."], "caution": "Some of these results are doubtful; see the notes after them.", "values": {"sites": {"Sr": {"Vzz_1e21_V_per_m2": -1.57, "asymmetry": 0.0, "isotope": "87Sr", "quadrupole_coupling_size_MHz": 11.6, "highest_NQR_line_MHz": 1.93}, "Pd": {"Vzz_1e21_V_per_m2": 2.49, "asymmetry": 0.01, "isotope": "105Pd", "quadrupole_coupling_size_MHz": 39.8, "highest_NQR_line_MHz": 11.9}, "Ge": {"Vzz_1e21_V_per_m2": 4.22, "asymmetry": 0.0, "Vzz_axis": "along c (towards a neighbouring Si)", "isotope": "73Ge", "quadrupole_coupling_size_MHz": 20.0, "highest_NQR_line_MHz": 3.34}, "Si": {"Vzz_1e21_V_per_m2": 2.5, "asymmetry": 0.0}}}, "structure": {"cell": {"a": 4.355, "c": 10.101}, "sites": [["Sr", "2a", 0, 0, 0], ["Pd", "4b", 0, 0.5, 0.246], ["Ge", "2a", 0, 0, 0.3777], ["Si", "2a", 0, 0, 0.6332]], "relaxed_in": "r²SCAN", "starting_structure": "a calculated one from the Open Quantum Materials Database"}, "ground_state": {"method": "r²SCAN", "program": "our DFT code", "energy_above_hull_meV_per_atom": 4, "magnetic_order": "none"}, "notes_on_the_results": {"notes": ["By Löwdin's projections, Ge's p orbital along the axis of Vzz holds 0.88 electrons, and the two across it 1.02 each on average. These counts move charge from anions to cations, so they compare only between sites with like neighbours, and to about 0.03 electron. In our tests an imbalance of under 0.2 electron followed the gradient poorly.", "At Sr, Pd and Si, a coarser mesh of k-points may change the gradient by up to a quarter, or by 0.04 × 10²¹ V/m² where it is small."]}, "run_times": {"this_property": ["Our DFT code, r²SCAN single point with electric field gradients, 2 runs (5 atoms): 21 s (2,025 k-points) and 35 s (4,096 k-points) on 4 vCPUs (AMD EPYC).", "Our DFT code, r²SCAN single point (5 atoms, 972 k-points): 22 s on 4 vCPUs (AMD EPYC).", "Together these used 5.2 vCPU-minutes."]}}